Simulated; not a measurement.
{"formula": "Ac2RhBr", "space_group": "R-3m", "property": "orbital make-up of the electronic states", "method": {"name": "r²SCAN+rVV10, with Löwdin's projections of the states", "program": "our DFT code", "known_error": "In our tests on 61 crystals, our DFT code and VASP agreed within 0.05 eV on a centre and 1 point on a share nine times in ten, but another choice of orbitals often changes a share by 10 to 60% of itself, and typically moves a centre by 0.1 eV, or by 0.3 for an early metal's d and 0.7 for a metal's p."}, "notes": ["Our DFT code projects the states on free atoms' orbitals, made orthogonal by Löwdin's method, and our own script averages over energy, so counts and shares are approximate.", "A shell's centre is the mean energy of the middle 80% of its filled states, over all its element's atoms, and its marks are the means around their 10% and 90% points. Its count includes its share of the bonds, so a formally empty shell has one too.", "Energies are from the Fermi level, and states are counted down to −12 eV, or −17 for Ac 6d and Br 4p. A shell may have gaps between its marks, so its centre is a mean and needn't be a level. Weight in a distant band can pull a mark far out, and the centre too.", "Densities of states are of both spins, and are converged to about 5%, except beside narrow peaks and in dips. Those at the Fermi level are averaged over about 0.1 eV, so beside a steep edge they take in its tail.", "The rest of the states lies in shells that aren't named, such as most elements' outer s, or in no orbital, as between the atoms. Most metals' empty p shells aren't projected on, so their neighbours' counts and shares take in part of that weight.", "The d shell of Ac is wide enough to take in part of the neighbours' states, so its weight in the filled states and at the Fermi level can be too high.", "The f shell of Ac is empty in the free atom, so its count is mixed in from other states, and its weight in the filled states and at the Fermi level depends much on the projection.", "These states are calculated without spin–orbit coupling, which would split Br 4p."], "structure": {"cell": {"a": 4.291, "c": 24.647}, "sites": [["Ac", "6c", 0, 0, 0.2678], ["Rh", "3a", 0, 0, 0], ["Br", "3b", 0, 0, 0.5]], "relaxed_in": "r²SCAN+rVV10", "starting_structure": "a calculated one from the Alexandria database"}, "values": {"filled_shells": {"Ac 6d": {"electrons_per_atom": 1.9, "centre_eV": -2.4, "lower_mark_eV": -6.3, "upper_mark_eV": -0.5}, "Ac 5f": {"electrons_per_atom": 0.3, "centre_eV": -2.74, "lower_mark_eV": -5.7, "upper_mark_eV": -0.7}, "Rh 4d": {"electrons_per_atom": 8.3, "centre_eV": -2.68, "lower_mark_eV": -3.3, "upper_mark_eV": -2.3}, "Br 4p": {"electrons_per_atom": 5.3, "centre_eV": -5.72, "lower_mark_eV": -6.2, "upper_mark_eV": -4.9}}, "states_at_the_fermi_level_per_eV_per_atom": 0.2, "mean_states_per_eV_per_atom_in_ranges_from_the_fermi_level": {"−1.5 to 0 eV": 0.32, "−0.3 to 0 eV": 0.17, "0 to 0.3 eV": 0.34, "0 to 1.5 eV": 0.76}, "shares_at_the_fermi_level_percent": {"Ac 6d": 66, "Ac 5f": 9, "Rh 4d": 4, "Br 4p": 1, "the rest": 19}, "states_at_the_fermi_level_per_eV_per_atom_of_its_element": {"Ac 6d": 0.26, "Ac 5f": 0.037, "Rh 4d": 0.035, "Br 4p": 0.01}}, "ground_state": {"method": "r²SCAN+rVV10", "program": "our DFT code", "energy_above_hull_meV_per_atom": 0, "magnetic_order": "none"}, "notes_on_the_results": {"notes": ["Within 1.5 eV of the Fermi level the density of states, per eV and atom and averaged over about 0.1 eV, is highest (1.48) at +1.25 eV. Within 1.5 eV of the Fermi level it is lowest (0.14) at −0.10 eV."]}, "run_times": {"this_property": ["Our DFT code, r²SCAN+rVV10 single point with density of states (4 atoms, 10×10×10 k-mesh, 18×18×18 k-mesh for the density of states): 27 s on 16 vCPUs (Intel Xeon)."]}}